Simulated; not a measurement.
{"material": "amorphous Si₅₉Mg₃₃Al₈ oxide", "nominal_atomic_percent": {"Al": 3.04, "Mg": 12.55, "O": 61.98, "Si": 22.43}, "how_its_cells_were_made": "The learned potential PET-MAD-S 1.6 cooled 6 melts of about 100 atoms (starting temperature 3500 to 4200 K) at 77 to 92 K/ps, with its pressure corrected to DFT's, to 45% of their starting temperature, and then to 300 K in a few ps. VASP, in r²SCAN+rVV10 without spin, then relaxed each glass's atoms and volume at 0 K. Springs kept the hot anions from pairing. So fast a quench leaves more disorder than a real glass has, and the composition may really crystallise or unmix.", "cell": "Number 1 of 6. One cell's values scatter about the glass's.", "atoms_in_the_cell": {"Al": 4, "Mg": 12, "O": 62, "Si": 22}, "structure": {"method": "A learned potential's quench, last relaxed in r²SCAN+rVV10 by our DFT code.", "cubic_cell_side_angstrom": 10.887, "positions_angstrom": {"Al": [[0.05, 0.34, 9.73], [2.17, 2.25, 0.37], [4.33, 10.26, 0.73], [10.55, 3.18, 9.96]], "Mg": [[2.99, 8.87, 3.61], [0.93, 8.65, 8.75], [6.43, 8.48, 9.15], [8.01, 3.57, 10.67], [1.29, 3.79, 4.69], [8.46, 6.43, 3.61], [0.1, 8.07, 5.0], [8.06, 0.9, 9.81], [8.62, 6.8, 10.56], [7.74, 7.92, 6.09], [0.23, 0.52, 3.69], [8.48, 0.08, 4.72]], "O": [[10.22, 4.22, 5.33], [2.85, 0.58, 0.58], [2.58, 9.66, 8.39], [1.0, 9.85, 10.41], [5.41, 3.25, 9.65], [6.69, 2.11, 3.03], [9.39, 6.75, 5.54], [2.98, 9.24, 1.48], [5.62, 4.93, 0.62], [0.53, 4.55, 9.47], [3.05, 5.69, 2.46], [6.1, 1.14, 7.03], [0.56, 10.52, 1.87], [4.88, 2.45, 1.26], [1.89, 6.83, 9.11], [7.32, 10.33, 8.74], [8.62, 4.89, 7.21], [10.5, 10.64, 8.18], [7.93, 5.21, 9.67], [6.64, 7.34, 10.68], [0.75, 7.06, 1.49], [1.56, 0.43, 6.63], [7.29, 1.88, 0.45], [5.85, 3.0, 5.33], [2.07, 10.42, 4.22], [6.12, 4.83, 7.68], [9.0, 6.36, 1.59], [4.52, 6.61, 4.46], [4.35, 7.64, 8.51], [3.12, 3.64, 10.88], [4.87, 9.07, 3.76], [0.88, 1.86, 10.06], [9.98, 2.86, 3.18], [5.7, 0.02, 1.52], [10.3, 10.44, 5.31], [5.28, 4.43, 3.28], [1.64, 7.32, 3.93], [0.58, 4.91, 2.91], [9.6, 8.79, 0.95], [7.01, 7.44, 4.35], [8.65, 1.93, 5.24], [1.22, 2.63, 1.76], [3.75, 5.1, 8.72], [0.31, 5.77, 7.22], [9.59, 0.25, 0.03], [5.23, 9.62, 7.47], [7.86, 4.24, 4.06], [9.9, 7.92, 3.39], [7.48, 9.9, 6.09], [9.17, 10.88, 2.8], [3.02, 4.44, 4.81], [9.96, 3.76, 0.71], [4.76, 9.68, 10.02], [7.39, 7.17, 7.9], [3.99, 6.76, 10.86], [5.62, 7.12, 2.14], [0.55, 8.73, 6.78], [3.88, 1.15, 5.47], [10.29, 7.1, 9.39], [9.1, 2.48, 9.37], [4.22, 2.95, 7.34], [1.38, 1.92, 4.56]], "Si": [[5.54, 7.65, 3.7], [0.45, 6.0, 8.85], [4.98, 2.02, 6.26], [4.7, 3.64, 0.2], [4.88, 4.04, 8.31], [3.94, 5.24, 3.82], [9.79, 10.34, 1.44], [10.87, 3.59, 2.03], [2.31, 0.77, 5.23], [5.49, 6.58, 0.64], [1.8, 10.18, 0.87], [0.27, 10.33, 6.7], [7.49, 5.56, 8.16], [6.59, 10.52, 7.29], [1.56, 6.28, 2.69], [10.09, 7.52, 1.87], [6.2, 1.54, 1.57], [6.37, 3.44, 3.9], [3.48, 6.55, 9.33], [9.12, 3.22, 4.52], [4.06, 9.28, 8.56], [9.86, 5.46, 6.38]]}}, "density": {"method": "The volume that VASP's r²SCAN+rVV10 gave after the learned potential's quench.", "known_error": "It was 4% from the measured density (root mean square) in 45 oxide glasses and dense films.", "g_per_cm3": 2.59}, "thermal_conductivity": {"method": "Calculated by the harmonic theory of Allen and Feldman, in r²SCAN+rVV10 without spin, by our plane-wave PAW DFT code. That relaxed the cell's atoms again at its volume, to 0.003 eV/Å, and found its force constants by perturbation theory, at 500 eV and Γ. They were interpolated to 4×4×4 wavevectors, with the long-ranged forces of the Born charges. A mode's diffusivity sums its couplings to the others by the heat flux, and we gave that sum's delta function a Gaussian's standard deviation of 1.4 meV, which is four spacings of the lower half of the modes. The modes have Bose–Einstein statistics, and the structure is frozen at every temperature. Anharmonicity, the long free paths of sound waves, any electrons' heat and a film's interfaces are left out.", "known_error": "It usually reads low, and it failed its check on films. For about 55 bulk oxide glasses at room temperature, it gave a median 0.8 of the measured value, and 0.65 to 1.1 for eight in ten. About a quarter of those were measured as diffusivities, which we multiplied by our own heat capacities. For 19 oxide and nitride films the median was 0.8 too, but that range was 0.5 to 1.6, and it predicted the changes between one laboratory's films no better than assuming none. In–Zn and In–Ga–Zn oxides read 0.45 to 0.75, and no oxide of Hf or Zr could be checked. Other temperatures are nearly unchecked, and the cold values can be much lower still, as Si₃N₄'s was at 100 K.", "at_300_k_w_per_m_k": 0.962, "along_x_y_and_z_at_300_k_w_per_m_k": [1.03, 0.898, 0.962], "by_temperature_w_per_m_k": {"100 K": 0.465, "150 K": 0.663, "200 K": 0.798, "250 K": 0.893, "300 K": 0.962, "400 K": 1.05, "500 K": 1.11, "600 K": 1.14}}, "dielectric_response": {"method": "Perturbation theory in r²SCAN+rVV10 by our DFT code, on a shifted 2×2×2 mesh, with the ions' part from the harmonic modes at Γ. One soft mode can dominate that part in a cell.", "known_error": "These weren't themselves checked against measurements. In 356 oxide cells both constants were a median 2% above those of a method in VASP, whose static constant erred by about 25% against measured oxides. That one was 1.6 to 1.8 times too high for five of nine films with much La or Zr, and only 0.4 to 0.6 of the four highest measured constants, those of Nb₂O₅, SrTa₂O₆, LaLuO₃ and a bismuth borate.", "electronic_dielectric_constant": 2.42, "static_dielectric_constant": 6.1, "mean_born_charges_e": {"Al": 2.64, "Mg": 2.01, "O": -1.65, "Si": 3.08}}, "run_times": ["r²SCAN+rVV10 relaxation, perturbation theory with a field and Allen–Feldman sums in our DFT code (100 atoms): 513 s on 16 vCPUs (AMD EPYC)."]}